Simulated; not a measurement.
{"formula": "NaV2Cl6", "space_group": "C2/m", "property": "orbital make-up of the electronic states", "method": {"name": "r²SCAN+U (U = 1 eV on V), with Löwdin's projections of the states", "program": "our DFT code", "known_error": "In our tests on eleven compounds of Cr to Ni, VASP's U, which acts on other orbitals than our DFT code's, gave the d states 1 to 9 points more of the valence edge, in one made the lowest empty state another band's, and moved the d states' centre up by up to 0.4 eV and the anion's p down by up to 0.6 in the five where those were compared, while another choice of orbitals often changes a share by 10 to 60% of itself."}, "notes": ["Our DFT code projects the states on free atoms' orbitals, made orthogonal by Löwdin's method, and our own script averages over energy, so counts and shares are approximate.", "A shell's centre is the mean energy of the middle 80% of its filled states, over all its element's atoms, and its marks are the means around their 10% and 90% points. Its count includes its share of the bonds, so a formally empty shell has one too.", "Energies are from the Fermi level, and states are counted down to −17 eV. A shell may have gaps between its marks, so its centre is a mean and needn't be a level. Weight in a distant band can pull a mark far out, and the centre too.", "The U lowers the filled states of the shell that it acts on and raises the empty ones, so these figures depend on its size.", "Densities of states are of both spins, and are converged to about 5%, except beside narrow peaks and in dips. Those at the Fermi level are averaged over about 0.1 eV, so beside a steep edge they take in its tail.", "The rest of the states lies in shells that aren't named, such as most elements' outer s, or in no orbital, as between the atoms. Most metals' empty p shells aren't projected on, so their neighbours' counts and shares take in part of that weight.", "The remaining notes are on the crystal's structure and ground state.", "r²SCAN+U can choose the wrong magnetic order, or give one to a crystal that really has none.", "With a U, an order of the d orbitals can distort a crystal far more than it really does."], "caution": "The crystal's structure or ground state is in some doubt; see the notes after the results.", "values": {"filled_shells": {"V 3d": {"electrons_per_atom": 3.5, "centre_eV": -1.94, "lower_mark_eV": -5.1, "upper_mark_eV": -0.3}, "Cl 3p": {"electrons_per_atom": 5.5, "centre_eV": -3.67, "lower_mark_eV": -5.0, "upper_mark_eV": -2.4}}, "states_at_the_fermi_level_per_eV_per_atom": 0.31, "mean_states_per_eV_per_atom_in_ranges_from_the_fermi_level": {"−1.5 to 0 eV": 0.37, "−0.3 to 0 eV": 0.35, "0 to 0.3 eV": 0.37, "0 to 1.5 eV": 0.074}, "shares_at_the_fermi_level_percent": {"V 3d": 85, "Cl 3p": 14, "the rest": 1}, "states_at_the_fermi_level_per_eV_per_atom_of_its_element": {"V 3d": 1.19, "Cl 3p": 0.065}}, "structure": {"cell": {"a": 6.244, "b": 10.917, "c": 6.129, "beta": 90.12}, "sites": [["Na", "2a", 0, 0, 0], ["V", "4h", 0, 0.3344, 0.5], ["Cl", "4i", 0.363, 0, 0.2742], ["Cl", "8j", 0.1792, 0.1791, 0.7243]], "relaxed_in": "r²SCAN+U (U = 1 eV on V)", "starting_structure": "a calculated one from the Alexandria database"}, "ground_state": {"method": "r²SCAN+U", "program": "our DFT code", "energy_above_hull_meV_per_atom": 0, "magnetic_order": "ferromagnetic", "kind_of_order_is_decided_in_this_method": false}, "notes_on_the_results": {"notes": ["Within 1.5 eV of the Fermi level the density of states, per eV and atom and averaged over about 0.1 eV, is highest (0.94) at −0.65 eV. It stays above half of that from −1.08 to −0.58 eV. Within 1.5 eV of the Fermi level it is lowest (0.000) at +1.35 eV.", "The remaining notes are on the crystal's structure and ground state.", "The crystal's structure is within 0.1 Å of space group P-31m.", "The crystal's relaxation began in space group P-31m with 9 atoms in the primitive cell, and didn't keep that symmetry.", "The magnetic order is undecided, since the lowest states are too close to rank with confidence.", "The electrons with a U may settle in several states, and this is the lowest that a search found in this cell.", "The crystal comes out as a metal with its U, which suits insulators: a U favours moments, and an order of charges or orbitals that would open a gap can be missed."]}, "run_times": {"this_property": ["Our DFT code, r²SCAN+U single point with density of states (9 atoms, 294 k-points, 1,584-point k-mesh for the density of states, spin-polarised): 2.0 min on 16 vCPUs (Intel Xeon)."]}}